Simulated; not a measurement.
{"formula": "Tl2PmSmSe4", "space_group": "P2/m", "property": "band gap", "method": {"name": "HSE06, without phonons or spin–orbit coupling, but for the values that name the coupling", "program": "our DFT code", "known_error": "In our tests on six semiconductors with 4f electrons in the core, HSE06's gap was narrower than the measured one, mostly an edge of absorption, by 0.35 eV on average and by up to 0.6."}, "notes": ["Real 4f levels can lie within the gap, and absorb light below it.", "Coordinates of k are in the reciprocal axes of the conventional cell.", "The remaining notes are on the crystal's structure and ground state.", "Pm and Sm are calculated as trivalent, with their 4f electrons held in the core, so those moments and levels are left out. Their PAW files are pslibrary's, regenerated with an added f projector that was set by agreement with VASP.", "Sm's empty 4f level may really lie below the conduction band, and narrow the gap.", "The ground state's values with spin–orbit coupling are our DFT code's without it, plus the changes that VASP finds in r²SCAN, since our DFT code can't add it with our PAW files that hold 4f electrons in the core."], "structure": {"cell": {"a": 7.33, "b": 4.232, "c": 8.055, "beta": 107.65}, "sites": [["Tl", "1a", 0, 0, 0], ["Tl", "1e", 0.5, 0.5, 0], ["Pm", "1f", 0, 0.5, 0.5], ["Sm", "1g", 0.5, 0, 0.5], ["Se", "2m", 0.2387, 0, 0.7117], ["Se", "2n", 0.2645, 0.5, 0.289]], "relaxed_in": "r²SCAN+rVV10", "starting_structure": "a calculated one from the Alexandria database"}, "values": {"band_gap_eV": 1.64, "gap_type": "indirect", "valence_top_at": "zone-boundary point k = (0, 0, 0.5)", "conduction_bottom_at": "zone-boundary point k = (0.5, 0.5, −0.5)", "least_direct_gap_eV": 1.75, "least_direct_gap_at": "zone-boundary point k = (0, 0, 0.5)", "band_gap_with_spin_orbit_eV": 1.6, "least_direct_gap_with_spin_orbit_eV": 1.71}, "ground_state": {"method": "r²SCAN+rVV10", "program": "our DFT code", "energy_above_hull_meV_per_atom": 0, "band_gap_eV": 1.33, "band_gap_with_spin_orbit_eV": 1.29, "magnetic_order_without_4f_moments": "none"}, "notes_on_the_results": {"notes": ["The gap with spin–orbit coupling is HSE06's, less the 0.04 eV that the coupling takes from the gap in VASP's r²SCAN on this structure. That is only an estimate. The least direct gap with it is estimated in the same way. The coupling can't be added in our DFT code, since our PAW files with 4f electrons in the core are only scalar-relativistic."]}, "run_times": {"this_property": ["Our DFT code, HSE06 single point with band energies (8 atoms, 72 k-points, bands at 5 k-points): 3.3 min on 16 vCPUs (Intel Xeon)."]}}